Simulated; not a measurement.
{"formula": "Li2V(CO3)(PO4)", "space_group": "P2_1", "property": "effective masses", "method": {"name": "r²SCAN+U without spin–orbit coupling or phonons, as the bare bands' conductivity masses, averaged over each edge's carriers at 300 K", "program": "The DFT code and BoltzTraP2 26.3.1"}, "notes": ["A carrier's mass is the harmonic mean over directions.", "The distance to the next band is the least at one k-point, among the states within 0.1 eV of the edge.", "A density-of-states mass is that of one band with both spins which would hold as many carriers.", "The moments are held in their order, which a real crystal may have lost at 300 K. Another order, even of nearly the same energy, can halve or double a heavy mass.", "Values are capped at 50 mₑ. A heavier mass is only rough, and the interpolation's noise can make it far too light.", "These masses can depend strongly on the U, and with the same U two codes differed by a quarter in one of our tests. Real carriers in such a crystal may hop as small polarons, which are left out.", "Coordinates of k are in the reciprocal axes of the conventional cell.", "The remaining notes are on the crystal's structure and ground state.", "In our tests on oxides, the gap in r²SCAN with a U missed measured ones by 0.5 eV on average, and was about as often too wide as too narrow.", "r²SCAN+U can choose the wrong magnetic order, or give one to a crystal that really has none."], "caution": "Some of these results are doubtful; see the notes after them.", "structure": {"cell": {"a": 4.987, "b": 6.343, "c": 8.32, "beta": 95.89}, "sites": [["Li", "2a", 0.2015, 0, 0.1017], ["Li", "2a", 0.2712, 0.284, 0.7258], ["V", "2a", 0.202, 0.4853, 0.3226], ["C", "2a", 0.3285, 0.4952, 0.0458], ["P", "2a", 0.2695, 0.9894, 0.4161], ["O", "2a", 0.0763, 0.4836, 0.0712], ["O", "2a", 0.1346, 0.0094, 0.5711], ["O", "2a", 0.1533, 0.806, 0.3068], ["O", "2a", 0.2089, 0.1812, 0.303], ["O", "2a", 0.4135, 0.4687, 0.9108], ["O", "2a", 0.4257, 0.4576, 0.5449], ["O", "2a", 0.4906, 0.5298, 0.177]], "relaxed_in": "r²SCAN+U (U = 1 eV on V)", "starting_structure": "a calculated one from the Materials Project"}, "values": {"electron_mass_mₑ": 14, "electron_masses_by_direction_mₑ": {"along b": 4.9, "at 3° from [10−1]": "over 50", "at 25° from [101]": "over 50"}, "electron_density_of_states_mass_mₑ": 17, "effective_density_of_conduction_states_at_300_K_per_cm3": 1.8e+21, "conduction_bottom_at": "near k = (0.12, 0.43, −0.39)", "distance_to_the_next_conduction_band_of_its_spin_eV": 0.0, "distance_to_the_conduction_bottom_of_the_other_spin_eV": 1.22, "hole_mass_mₑ": 10, "hole_masses_by_direction_mₑ": {"along b": 4.5, "at 16° from the normal to the ab plane": 14, "at 16° from a": "over 50"}, "hole_density_of_states_mass_mₑ": 7.9, "effective_density_of_valence_states_at_300_K_per_cm3": 5.6e+20, "valence_top_at": "zone-boundary point k = (0.5, 0, −0.5)", "distance_to_the_next_valence_band_of_its_spin_eV": 0.08, "distance_to_the_valence_top_of_the_other_spin_eV": 1.69}, "ground_state": {"method": "r²SCAN+U", "program": "dft", "energy_above_hull_meV_per_atom": 25, "magnetic_order": "ferromagnetic", "kind_of_order_is_decided_in_this_method": false}, "notes_on_the_results": {"notes": ["Electrons, whose edge lies at a point near k = (0.12, 0.43, −0.39): 4.88 mₑ along b, 73 at 3° from [10−1] and 440 at 25° from [101], with a harmonic mean of 13.6. Their density-of-states mass, that of one band with both spins which would hold as many carriers as all their valleys do, is 17.3 mₑ. At the edge's own wavevector, the next band of its spin lies 0.03 eV higher. Among the states within 0.1 eV of the edge, that vertical distance falls to zero. The other spin's edge lies about 1.22 eV higher.", "Holes, whose edge lies at the zone-boundary point k = (0.5, 0, −0.5): 4.55 mₑ along b, 13.9 at 16° from the normal to the ab plane and 130 at 16° from a, with a harmonic mean of 10.0. Their density-of-states mass, that of one band with both spins which would hold as many carriers as all their valleys do, is 7.90 mₑ. At the edge's own wavevector, the next band of its spin lies 0.19 eV lower. Among the states within 0.1 eV of the edge, that vertical distance falls to about 0.08 eV. The other spin's edge lies about 1.69 eV lower.", "HSE06 puts the conduction bottom at zone-boundary point k = (0.5, 0.5, 0), so the electrons' masses may differ from these.", "HSE06 puts the valence top near k = (0.29, 0, −0.37), so the holes' masses may differ from these.", "The gap of these bands, 1.79 eV, is well under HSE06's, 3.40, but HSE06 can overstate the gaps of such compounds, so either may be the nearer.", "The remaining notes are on the crystal's structure and ground state.", "The magnetic order is undecided, since the lowest states are too close to rank with confidence.", "The gap depends on the order: in r²SCAN+U and on the same k-points, another state, with opposed spins and no net moment, has a gap that is 0.13 eV wider."], "on_the_method": {"known_error": "We have no test on magnets or on bands as narrow as its electrons' and holes', whose masses depend strongly on the functional and the U, and whose real carriers often hop as small polarons."}}, "run_times": {"this_property": ["r²SCAN+U single point with band energies, 6 runs (24 atoms, 160 k-points, spin-polarised): from 27 s (bands at 2 k-points) to 3.2 min (bands at 320 k-points) on 16 vCPUs (Intel Xeon), summing to 11 min.", "BoltzTraP2, band interpolation and Boltzmann transport (24 atoms, 6 bands, 491 irreducible k-points): 7 s on 4 vCPUs (AMD EPYC).", "Together these used 3.0 vCPU-hours."]}}